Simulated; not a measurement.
{"formula": "Cs3CeF6", "space_group": "Fm-3m", "property": "orbital make-up of the electronic states", "method": {"name": "r²SCAN+U (U = 1 eV on Ce), with Löwdin's projections of the states", "program": "dft", "known_error": "We haven't tested it with a U on an f shell, and without a U another choice of orbitals often changes a share by 10 to 60% of itself, and typically moves a centre by 0.1 eV, or by 0.3 for an early metal's d and 0.7 for a metal's p."}, "notes": ["The DFT code projects the states on free atoms' orbitals, made orthogonal by Löwdin's method, and our own script averages over energy, so counts and shares are approximate.", "A shell's centre is the mean energy of the middle 80% of its filled states, over all its element's atoms, and its marks are the means around their 10% and 90% points. Its count includes its share of the bonds, so a formally empty shell has one too.", "What a shell has below the lowest energy that is counted, as in the 2s bands of N, O and F, is left out, so its count can be short.", "Energies are from the valence-band top, and states are counted down to −12 eV, or −17 for Cs 5p. A shell may have gaps between its marks, so its centre is a mean and needn't be a level. Weight in a distant band can pull a mark far out, and the centre too.", "The U lowers the filled states of the shell that it acts on and raises the empty ones, so these figures depend on its size.", "The shares of the highest filled and the lowest empty state are means over any states that are degenerate with them. Those within 0.3 eV can differ, since a flatter band nearby can outweigh that state.", "The empty d shell of Cs isn't projected on, so the other atoms' shares take in part of that weight.", "The d shell of Ce is wide enough to take in part of the neighbours' states, so its weight in the filled states can be too high.", "These states are calculated without spin–orbit coupling, which would split Ce 4f and Cs 5p.", "The remaining notes are on the crystal's structure and ground state.", "A real form can lie above another if it is made at high pressure or temperature. DFT can also misrank two forms, as r²SCAN puts rutile above anatase, and hcp Co above bcc.", "In our tests on UO₂, CeO₂ and CeF₃, the gap in r²SCAN+U was about 1 to 3 eV too narrow (against the measured gaps in Chen and Kaltsoyannis, J. Phys. Chem. C 126, 11426, 2022; Lukens et al., Chemical Science, 2023; and Itoh et al., Journal of Luminescence, 2009).", "r²SCAN+U can choose the wrong magnetic order, or give one to a crystal that really has none."], "caution": "Some of these results are doubtful; see the notes after them.", "structure": {"cell": {"a": 10.177}, "sites": [["Cs", "4a", 0, 0, 0], ["Cs", "8c", 0.25, 0.25, 0.25], ["Ce", "4b", 0.5, 0.5, 0.5], ["F", "24e", 0.2755, 0, 0]], "relaxed_in": "r²SCAN+U (U = 1 eV on Ce)", "starting_structure": "a calculated one from the Materials Project"}, "values": {"filled_shells": {"Cs 5p": {"electrons_per_atom": 6.0, "centre_eV": -9.97, "lower_mark_eV": -10.5, "upper_mark_eV": -8.5}, "Ce 5d": {"electrons_per_atom": 1.0, "centre_eV": -6.04, "lower_mark_eV": -7.0, "upper_mark_eV": -5.9}, "Ce 4f": {"electrons_per_atom": 1.2, "centre_eV": -0.53, "lower_mark_eV": -5.2, "upper_mark_eV": 0.0}, "F 2p": {"electrons_per_atom": 5.6, "centre_eV": -5.51, "lower_mark_eV": -6.1, "upper_mark_eV": -4.9}}, "shares_within_0.3_eV_of_the_valence_band_top_percent": {"Ce 4f": 100}, "shares_within_0.3_eV_of_the_conduction_band_bottom_percent": {"F 2p": 1, "the rest": 99}, "shares_of_the_highest_filled_state_percent": {"Ce 4f": 100}, "shares_of_the_lowest_empty_state_percent": {"the rest": 100}, "other_spins_edge_below_the_valence_band_top_eV": 4.55, "other_spins_edge_above_the_conduction_band_bottom_eV": 0.02, "top_and_bottom_have_opposite_spins": false}, "ground_state": {"method": "r²SCAN+U", "program": "dft", "energy_above_hull_meV_per_atom": 65, "magnetic_order": "ferromagnetic", "kind_of_order_is_decided_in_this_method": false}, "notes_on_the_results": {"notes": ["The highest energy at which Cs 5p holds most of the states is −8.87 eV, and the next band begins 2.40 eV above that.", "The rest of the states lies in shells that aren't named, such as most elements' outer s, or in no orbital, as between the atoms. At the conduction-band bottom it is so large that the named shells are a poor description. Most metals' empty p shells aren't projected on, so their neighbours' counts and shares take in part of that weight.", "The remaining notes are on the crystal's structure and ground state.", "Another structure of this formula, one built by analogy with a form of Cs₃LaBr₆, in space group P2_1/c, lies 55 meV per atom below the crystal.", "The magnetic order is undecided, since the lowest states are too close to rank with confidence. The spins lie 7.2 Å or more apart and hardly couple, so they would be paramagnetic at all but the lowest temperatures.", "The electrons with a U may settle in several states, and this is the lowest that a search found in this cell."]}, "run_times": {"this_property": ["r²SCAN+U single point with density of states (10 atoms, 5×5×5 k-mesh, 10×10×10 k-mesh for the density of states, spin-polarised): 19 s on 16 vCPUs (AMD EPYC)."]}}